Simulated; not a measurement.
{"fragment": "AlH3(N(CH3)3)", "formula": "AlC3H12N", "covered_by": "chd*, 3 in the cell, or 1.9 a nm²", "abbreviations": {"chd": "1,3-cyclohexadiene, C6H8"}, "face": "RuAl(100)", "about": "Part of a network of reactions for the thermal atomic layer deposition of RuAl on itself. The slab was cut from the crystal at rev-vdW-DF2's lattice (a = 2.993 Å), and is 8.8 Å thick, with its lowest 57% of atoms held and Al outermost. In rev-vdW-DF2 it had the lowest surface energy of 8 endings of 5 low-index faces that aren't polar, each in its smallest cell, at chemical potentials midway between those of the film's equilibria with its two neighbouring solids. In rev-vdW-DF2's tests of this slab with Cl, CO and an adatom, a finer k-mesh than the energies' moved an energy of adsorption by up to 0.02 eV (0.9%), a wider cell (where the site was the same) by 0.02 eV (0.9%), and more held layers by 0.02 eV (1.2%), where the percentages are of those energies' mean size.", "method": "Plane-wave PAW DFT in our DFT code. rev-vdW-DF2 made the structures and vibrations, from starts that learned potentials proposed, and r²SCAN+rVV10, optB88-vdW and RPBE are single points on those structures. optB88-vdW is close kin to rev-vdW-DF2, so their agreement shows little. RPBE has no dispersion, so it binds large fragments too weakly, to the slab and to each other. A star marks what is adsorbed. Energies are electronic, with no zero-point energy unless they say so. PET-MAD ran with D3 dispersion. The slab is Al72Ru54, with its lowest 72 atoms held, in a cell of 1.61 nm² by 27.5 Å, with a dipole correction. Its k-mesh is 2×2 shifted for structures and 3×3 for energies, which are extrapolated from a Gaussian smearing of 0.2 eV. Each energy had a search for lower electronic states. rev-vdW-DF2's also tested for a magnet, and the other methods have spin only where it found one. In a bond or a structure the slab's atoms are marked (s) and the layer's (l), and z is from the slab's highest atom under the layer alone. Atoms count as bonded within 1.22 times the sum of their covalent radii plus 0.1 Å, and hollows of different stacking aren't told apart. Wavenumbers are with the slab held still, so by the reduced mass the stretch of a bond to one of its atoms is too low, by up to about half where that atom is much the lighter. The layer is held still too, so the stretch of a heavy atom's bond to one of its light atoms can be several times too low. The layer's copies are spectators, and whatever the equation names is added to them. Every structure has that same count, which stay whole on the slab but are arranged anew, and its energy is taken against the layer alone, as its own search arranged it, which needn't be the lowest way. What is added can squeeze the spectators into the rest of a small cell, which can cost more than on a wide face at this coverage. Only a metal atom that is added, bare or in a complex, may bond to spectators, and not if one of its ligands is their like. Any other bond to one counts as another species, and so as another step. Whether such a layer would form, or last at a process's temperature, isn't tested here.", "the_layer_alone_in_rev-vdW-DF2": {"copies_by_their_bonds": {"C to 1 Al (×4)": 2, "C to 1 Al (×3)": 1}}, "known_errors": ["Against 9 binding energies of H, O and small molecules on Ru, Rh and Ir, derived from measurements, the mean absolute error was 0.33 eV (29% of the mean size) in rev-vdW-DF2, 0.49 (43%) in r²SCAN+rVV10, 0.33 (29%) in optB88-vdW and 0.29 (25%) in RPBE. In rev-vdW-DF2, all of them were too strong. RPBE's error is mostly that of NH₃ and two alkanes, which it binds too weakly or not at all. In rev-vdW-DF2, 7 differences between them of over 0.2 eV (0.61 on average) were 25% off, and 100% had the right sign. So rev-vdW-DF2 missed our pass mark (0.2 eV and 25%, with differences under 50% off and 85% right in sign). Trends between faces are barely tested. No measured case had a halogen, a precursor or a large ligand, or was on Mo or a compound.", "In all 26 whole reactions that were checked against tabulated enthalpies (of metal halides, carbonyls and RuO₄), all four methods put the way from the gaseous precursor to the film too far uphill, by a mean 1.6 to 1.9 eV a molecule (47% to 57% of the mean size). Their spread doesn't show this error, and how it's shared among the steps is unknown.", "That check is of clean faces. Among spectators only two values were checked, water's binding among O on Ru and CO's barrier to burning among O on Rh (with 0.44 of a layer, against the measured 0.5), and the mean absolute error was 0.18 eV (20% of the mean size) in rev-vdW-DF2, 0.33 (37%) in r²SCAN+rVV10, 0.18 (21%) in optB88-vdW and 0.27 (30%) in RPBE. These are too few for a pass.", "A lower arrangement may exist. A fragment that is no step's reactant has seldom had such a start.", "Of 161 random states and tops on covered faces, a search twice as long from another seed found one lower by over 0.1 eV for 29 (18%), by 1.12 eV at most, and only a higher one for 25. It found one for 1 of the 2 that had none.", "In 14 random cases with no spin in the narrower cells, VASP's r²SCAN+rVV10 gave the saddles' heights over their two ends within 0.008 eV of this program's on average (1.0% of their mean size), and 0.04 eV at worst."], "search": "The learned potential PET-MAD relaxed 56 starts, and then 32 changes to the lowest. The starts brought the free molecule down onto the layer or into a hole in it, or took its poses from the clean face, so a lower form may lie behind a barrier. Another learned potential relaxed the lowest again. DFT relaxed 4 of the proposed structures.", "reaction": "AlH3(N(CH3)3)(g) → AlH3(N(CH3)3)*", "its_energy_eV": {"covered": {"rev-vdW-DF2": -2.29, "r²SCAN+rVV10": -2.52, "optB88-vdW": -2.32, "RPBE": -1.16, "range": "1.36 eV, 66% of their mean size (0.23 eV without RPBE)", "signs": "agree"}, "clean": {"rev-vdW-DF2": -2.11, "r²SCAN+rVV10": -2.33, "optB88-vdW": -2.07, "RPBE": -1.28}}, "rise_from_the_clean_face_eV": {"rev-vdW-DF2": -0.18, "r²SCAN+rVV10": -0.19, "optB88-vdW": -0.25, "RPBE": 0.12, "range": "0.37 eV, 200% of their mean size (0.07 eV without RPBE)", "signs": "differ, but only by RPBE's"}, "entrance": "PET-MAD pressed the molecule through the layer onto the slab and lifted it off in several ways, and DFT relaxed only the highest point of the lowest one or two, with the height of its centre held and springs that keep its bonds from stretching far, which can raise it. A point whose layer then moved by over 0.8 Å is passed over, so the easiest way in may be lower. It lay 5.2 Å from the slab, and at -0.23 eV against the free molecule in rev-vdW-DF2. So no clear barrier over the gas was seen, but the potential may hide one further in.", "in_rev-vdW-DF2": {"bonded": "Al to 4 Al and 1 Ru; H to 1 Al (×3)", "bonded_on_the_clean_face": "Al to 4 Al and 1 Ru; H to 1 Al (×3)", "bonds_to_the_slab_Å": {"Al1–Al(s)": [2.61, 2.67, 2.67, 2.86], "Al1–Ru(s)": [2.65], "H15–Al(s)": [1.76], "H16–Al(s)": [1.85], "H17–Al(s)": [1.75]}, "own_bonds_Å": {"Al1–N6": 2.12, "C2–N6": 1.49, "N6–C7": 1.49, "N6–C11": 1.49, "Al1–H15": 1.8, "Al1–H16": 1.72, "Al1–H17": 1.83}, "bader_charge_e": -0.54, "bader_charges_e": {"Al1": 1.97, "C2": 0.29, "N6": -1.11, "C7": 0.28, "C11": 0.28}, "work_function_eV": {"the_layer_alone": 3.58, "with_it": 2.99}, "wavenumbers_cm-1": "55 61 73 134 178 201 243 278 294 302 312 340 415 419 488 603 685 762 798 975 978 1001 1031 1060 1078 1083 1142 1207 1222 1224 1339 1364 1382 1388 1404 1418 1423 1427 1431 1444 1449 1458 2919 2925 2930 2991 3010 3011 3036 3040 3051", "to_the_nearest_spectators_Å": ["H5–H(l) 2.20", "H15–H(l) 2.62", "H9–H(l) 2.81"], "structure_Å": "Al1 0.00 0.00 1.31; C2 -1.26 1.33 3.69; H3 -1.93 0.46 3.76; H4 -1.17 1.81 4.68; H5 -1.68 2.04 2.97; N6 0.08 0.89 3.23; C7 0.61 -0.15 4.15; H8 -0.06 -1.02 4.15; H9 1.60 -0.46 3.81; H10 0.68 0.26 5.17; C11 0.99 2.06 3.24; H12 1.09 2.45 4.26; H13 0.59 2.84 2.58; H14 1.98 1.76 2.86; H15 -1.79 -0.02 1.52; H16 0.03 -1.70 1.58; H17 1.82 0.01 1.53; Ru(s) 0.00 0.14 -1.34; Al(s) 0.03 -2.11 -0.22; Al(s) -0.01 2.36 -0.30; Al(s) -2.22 0.12 -0.18; Al(s) 2.23 0.11 -0.17; H(l) -1.93 4.19 2.58; H(l) -4.13 0.86 2.29; H(l) 2.54 -3.05 3.26"}, "notes": ["Some of the clean face's values are from a cell of another width."], "run_times": ["a search for a fragment's layers with the learned potential PET-MAD (252 atoms): 9,763 s on 16 vCPUs (AMD EPYC).", "anneals by molecular dynamics, and relaxations with a learned potential, and not DFT (168 atoms): 52 s on one shared H100.", "relaxations with a learned potential, and not DFT, 2 runs (168 to 185 atoms): 2 s each on one shared H100.", "rev-vdW-DF2 relaxation of a slab in our DFT code, 8 runs (168 to 185 atoms): 242 to 760 s each on 16 vCPUs (AMD EPYC, Intel Xeon).", "rev-vdW-DF2 single point on a slab in our DFT code, with a search for lower electronic states, 5 runs (168 to 185 atoms): 46 to 397 s each on 16 vCPUs (AMD EPYC, Intel Xeon).", "a search for a fragment's poses with the learned potential PET-MAD (143 atoms): 1,242 s on 16 vCPUs (AMD EPYC).", "a search for a fragment's poses among spectators with the learned potential PET-MAD (185 atoms): 2,983 s on 16 vCPUs (Intel Xeon).", "r²SCAN+rVV10 single point on a slab in our DFT code, with a search for lower electronic states, 4 runs (168 to 185 atoms): 254 to 511 s each on 16 vCPUs (AMD EPYC, Intel Xeon).", "optB88-vdW single point on a slab in our DFT code, with a search for lower electronic states, 4 runs (168 to 185 atoms): 116 to 152 s each on 16 vCPUs (AMD EPYC).", "RPBE single point on a slab in our DFT code, with a search for lower electronic states, 4 runs (168 to 185 atoms): 101 to 277 s each on 16 vCPUs (AMD EPYC, Intel Xeon).", "rev-vdW-DF2 force constants of an adsorbate by finite differences in our DFT code, 3 runs (185 atoms): 681 to 2,324 s each on 16 vCPUs (AMD EPYC, Intel Xeon).", "rev-vdW-DF2 relaxation with a molecule's height held in our DFT code, with the learned potential PET-MAD choosing the steps, 2 runs (185 atoms): 392 to 1,150 s each on 16 vCPUs (Intel Xeon).", "a run of our DFT code that needed more memory (185 atoms): 377 s on 16 vCPUs (Intel Xeon).", "rev-vdW-DF2 single point on a slab in our DFT code, with a search for lower electronic states (185 atoms): 173 s on 32 vCPUs (AMD EPYC)."]}